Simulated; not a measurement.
{"formula": "CsNaPuF6", "space_group": "P-31c", "property": "relaxed structure and formation energy", "method": {"name": "r²SCAN+U (U = 1 eV on Pu)", "program": "dft", "known_error": "On 18 oxides and halides of Np and Pu in our tests, each left out of the fit of its elements' energies, it missed measured formation enthalpies by 0.04 eV per atom on average, but, partly against estimated enthalpies, it put some halides 0.05 to 0.27 too low."}, "notes": ["A learned potential took the relaxation's first steps, and DFT finished it. No distortion of lower symmetry was looked for, except any that an order of spins or orbitals brings, so the crystal may be unstable against one.", "The values with spin–orbit coupling rest on a further run, with no atom moved and the spins started along c. All the others leave it out.", "The hull is built from a list of measured and predicted phases of these elements, in the same method. Most of those were relaxed by a learned potential and then loosely by DFT, which in a few left the potential's cell as it was.", "The energies of the metals with a U, and of O₂, F₂ and Cl₂, each have a shift that is fitted to measured formation enthalpies.", "The density takes Pu's mass number as 244.", "The formation energy is relative to bcc Cs, bcc Na, Pu's fitted energy and F₂'s fitted energy.", "Our list of phases has no other structure of this formula, so none was compared.", "The moments on plutonium are the spins alone, without the orbital moment, which opposes the spin and is usually as large or larger. The real moments on plutonium, and their order, may be quite different, or they may vanish.", "Plutonium has no stable isotope, so this crystal is radioactive.", "The formation energy isn't corrected for spin–orbit coupling.", "In our tests on NpO₂ and PuO₂, the gap in r²SCAN+U was 0.9 to 1.4 eV too narrow (against the measured gaps in McCleskey et al., J. Appl. Phys. 113, 013515, 2013).", "With spin–orbit coupling a gap in r²SCAN+U is usually too narrow, so it needn't be nearer the real one than the gap without.", "r²SCAN+U can choose the wrong magnetic order, or give one to a crystal that really has none."], "caution": "Some of these results are doubtful; see the notes after them.", "structure": {"cell": {"a": 6.068, "c": 12.557}, "sites": [["Cs", "2b", 0, 0, 0], ["Na", "2c", "1/3", "2/3", 0.25], ["Pu", "2d", "2/3", "1/3", 0.25], ["F", "12i", 0.0174, 0.3879, 0.6562]], "relaxed_in": "r²SCAN+U (U = 1 eV on Pu)", "before_relaxation": {"source": "a calculated one from the Alexandria database", "space_group": "P-31c", "cell": {"a": 6.143, "c": 12.525}, "sites": [["Cs", "2b", 0, 0, 0], ["Na", "2c", "1/3", "2/3", 0.25], ["Pu", "2d", "2/3", "1/3", 0.25], ["F", "12i", 0.0251, 0.3898, 0.655]]}}, "values": {"formation_energy_eV_per_atom": -3.492, "energy_above_hull_meV_per_atom": 59, "band_gap_eV": 2.27, "gap_is_direct": true, "least_direct_gap_eV": 2.27, "density_g_per_cm3": 4.26, "volume_Å3_per_atom": 22.24, "magnetic_order": "ferromagnetic", "kind_of_order_is_decided_in_this_method": false, "net_moment_μB_per_formula_unit": 4.0, "band_gap_with_spin_orbit_eV": 2.07, "dimensions_of_bonding": 3, "is_polar": false, "nearest_neighbours_Å": {"Pu–F": 2.16, "Na–F": 2.31, "Cs–F": 3.02}, "neighbours": {"Cs": "6 F at 3.02 Å [CsF₆ octahedron, angles 82 to 98°]", "Na": "6 F at 2.31 Å [NaF₆ octahedron, angles 74 to 96°]", "Pu": "6 F at 2.16 Å [PuF₆ octahedron, angles 80 to 95°]", "F": "1 Pu at 2.16 Å, 1 Na at 2.31 Å and 1 Cs at 3.02 Å"}, "shortest_distances_of_other_pairs_Å": {"Na–Pu": 3.5}, "lowest_mixture_of_other_formulas": [{"formula": "Cs2PuF6", "space_group": "P-3m1", "share_of_atoms": 0.5, "formation_energy_eV_per_atom": -3.548, "structure_is_from": "OQMD"}, {"formula": "Na2PuF6", "space_group": "P-3", "share_of_atoms": 0.5, "formation_energy_eV_per_atom": -3.555, "structure_is_by_analogy": true}], "energy_above_that_mixture_meV_per_atom": 59}, "notes_on_the_results": {"notes": ["The lowest orders that were compared lie within 1 meV per magnetic atom of each other, so in this method the crystal would order only below about 10 K, if at all, unless other pairs of spins couple more strongly.", "Through its 6 F, Na shares edges with 3 Pu. Through its 6 F, Pu shares edges with 3 Na. That count leaves out Cs.", "The magnetic order is undecided, since the lowest states are too close to rank with confidence.", "An order of the f orbitals strains the crystal by up to 2.2% and shifts atoms by up to 0.08 Å, which is averaged out in the structure that is given.", "Occupations of the f shells' natural orbitals, out of 1 for each spin, with U = 1 eV on Pu: Pu, majority 0.99 × 4, 0.14, 0.12, 0.07 and minority 0.11, 0.10, 0.09, 0.04 × 3, 0.00. These 5f orbitals are found without spin–orbit coupling, which would mix them, so the real states are combinations of them.", "The electrons with a U may settle in several states, and this is the lowest that a search found in this cell. The orbitals with a U have less symmetry than the starting structure, and the atoms were free to follow. An order of f orbitals can distort a crystal far more here than it really does.", "The band gap is direct, at Γ. Both edges of the gap belong to the majority spin. The conduction bands are as low at M, to within 0.01 eV."]}, "run_times": {"relaxation_and_ground_state": ["The learned potential PET-OMat, first guess at the structure, which DFT may not use (18 atoms): 10 s on 4 vCPUs (AMD EPYC).", "r²SCAN+U single point, 10 runs (18 atoms, spin-polarised): from 32 s (32 k-points) to 82 s (30 k-points) on 4 vCPUs, summing to 8.3 min.", "r²SCAN+U single point, 10 runs (spin-polarised): from 16 s (36 atoms, 8 k-points, light settings) to 65 s (18 atoms, 108 k-points) on 16 vCPUs, summing to 6.2 min.", "r²SCAN+U search for the lowest filling of the orbitals, 3 runs (18 atoms, spin-polarised, light settings): from 32 s (9 k-points) to 2.2 min (12 k-points) on 4 vCPUs, summing to 4.4 min.", "r²SCAN+U relaxation, 2 runs (18 atoms, spin-polarised): 1.9 min (32 k-points, 9 steps) and 2.7 min (30 k-points, 5 steps) on 16 vCPUs.", "r²SCAN+U single point with band energies, 3 runs (18 atoms, spin-polarised): from 29 s (16 k-points, bands at 14 k-points) to 62 s (108 k-points, bands at 31 k-points) on 16 vCPUs, summing to 2.2 min.", "r²SCAN+U+SOC single point with band energies, 2 runs (18 atoms, 16 k-points): 2.3 min (bands at 14 k-points) and 7.3 min (with a search for the band edges over many further k-points) on 16 vCPUs.", "Together these used 6.9 vCPU-hours."]}}